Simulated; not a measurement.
{"formula": "BaS2O7", "space_group": "P-1", "property": "point defect", "of": {"defect": "interstitial Ba"}, "method": {"name": "r²SCAN supercell at one k-point, searched from several starting structures in PBEsol, corrected for its size, and set against HSE06's band edges", "program": "VASP 6.6.1, with our DFT code for the band edges and the permittivity, and pydefect 0.10.1 for the correction"}, "notes": ["Charges from +2 to 0 were calculated, in a supercell of 60 atoms whose images lie 10.8 Å apart. There, at one mean-value k-point, away from Γ, VASP relaxed five defect structures with PBEsol, and then, with r²SCAN, the best at each charge that the defect held. A relaxation stops, often at its first step in the second functional, once it is predicted to gain under 4 meV more in the first or 8 meV in the second, and that gain is counted. One that runs out of steps may have up to 50 meV left. The size correction (after Kumagai and Oba) uses a static permittivity of 4.4 to 7.7 by axis.", "Only its likeliest places were calculated, so a lower one may have been missed. Only the nearest neighbours are listed, so longer bonds may be left out.", "The remaining notes are on the crystal's structure and ground state.", "The gap in r²SCAN is typically 20 to 30% too narrow, by our tests."], "caution": "Some of these results are doubtful; see the notes after them.", "structure": {"cell": {"a": 5.202, "b": 8.038, "c": 10.257, "alpha": 99.65, "beta": 103.44, "gamma": 108.95}, "sites": [["Ba", "1a", 0, 0, 0], ["Ba", "1h", 0.5, 0.5, 0.5], ["S", "2i", -0.007, 0.6942, 0.2783], ["S", "2i", 0.1703, 0.6917, 0.7803], ["O", "2i", 0.0018, 0.8039, 0.18], ["O", "2i", 0.195, 0.2939, 0.6408], ["O", "2i", -0.1075, 0.7036, 0.7744], ["O", "2i", 0.1736, 0.5161, 0.8345], ["O", "2i", 0.2658, 0.6976, 0.3536], ["O", "2i", 0.2116, 0.6646, 0.6448], ["O", "2i", 0.3993, 0.8399, 0.8903]], "relaxed_in": "r²SCAN", "starting_structure": "a guess, made by putting other elements into another crystal's structure, and relaxing or resizing it with learned potentials"}, "values": {"stable_charges": null, "transition_levels": null, "formation_energy_with_fermi_level_at_valence_band_top_eV": null, "formation_energy_with_fermi_level_in_mid_gap_eV": null}, "ground_state": {"method": "r²SCAN", "program": "our DFT code", "energy_above_hull_meV_per_atom": 14, "magnetic_order": "none"}, "notes_on_the_results": {"notes": ["The band edges are HSE06's, by our DFT code, 7.0 eV apart. Aligned by the mean electrostatic potential, HSE06's valence-band top lies 0.87 eV below r²SCAN's, and its conduction-band bottom 0.26 eV above r²SCAN's, whose gap is 5.89 eV with the supercell's settings. Unless it is said below, a deep level stays put while those edges move, so its depth changes by that edge's shift.", "The defect's levels aren't settled, since at a charge of 0 the whole cell rearranged. Started from the same rearrangement, the perfect supercell gains nothing that matters in PBEsol, so the rearrangement is the defect's own, and reaches too far for this cell.", "The study goes on without counting those runs of the defect, so none of the numbers below is settled. That leaves no calculated state at a charge of 0, though one there may be stable. It may lie far lower, so any formation energy below may be far too high, and any charge beyond those that were calculated is a guess. As the Fermi level rises through the gap, the defect's charge goes from +2 to +1, then 0. (+2/+1) lies 3.61 eV above the valence-band top and 3.41 eV below the conduction-band bottom. (+1/0) isn't settled: at a charge of 0, a state that holds its electron may be missing. It isn't known whether the defect can turn negative.", "At a charge of +2, it has 7 O at 2.71 to 2.96 Å and 1 S at 3.28 Å. At a charge of +1, with one unpaired electron and 86% of the atoms' spin on one S and three O, it has 8 O at 2.65 to 3.15 Å, and one O atom has moved 1.0 Å towards it.", "Formation energy, not settled: 4.88 eV with the Fermi level in mid-gap (−2.14 eV at the valence-band top and 8.24 eV or less at the conduction-band bottom), under the conditions of growth that favour the defect most, with a chemical potential, counted from the element at 0 K, of −8.37 eV for Ba, in equilibrium with elemental S, solid BaS₄O₁₃ from the Materials Project and solid BaSO₄ from the Materials Project. Under the conditions that favour it least, it costs 0.49 eV more. Where the energy is below zero, the defect would form until it had moved the Fermi level. These energies put the crystal 14 meV per atom above its competing phases of other formulas, which is within the functional's error, so it is taken as level with them, which narrows the chemical potentials' range or fixes them.", "At a charge of +1 the defect can capture a hole from the valence-band top, which frees 3.61 eV. Its luminescence isn't settled, since its levels aren't, so these numbers are only for information. The atoms then move, by 8.8 amu^½ Å in mass-weighted distance, and give 3.53 eV to phonons, so the emission peaks at 0.08 eV. Of that relaxation, 0.65 eV is the correction for the cell's size, mostly for the ions' polarisation beyond it. The motion and its forces are only those within the cell. By the forces that set off that motion, the phonons' mean energy is 33 meV, and so the Huang–Rhys factor is 107. That makes the band 0.80 eV wide at half its height in the cold, and 1.07 eV at 300 K. The two states' parabolas cross 0.00 eV up, which is the classical barrier to capture without light. Any error in HSE06's gap passes into these energies.", "At a charge of 0 at least one starting structure didn't settle, or rearranged the whole cell, and is left out.", "These further numbers aren't settled. A state at a charge of 0 isn't counted, since the whole cell rearranged. If it is counted, then by r²SCAN's own states, at +2, +1 and 0, the metastable (+1/0) lies 2.34 eV above the valence-band top, and (+2/0) lies 2.97 eV above the valence-band top. The formation energy in mid-gap is then 3.80 eV, under the conditions of growth that favour the defect most.", "The remaining notes are on the crystal's structure and ground state.", "The crystal's relaxation moved far from the starting structure."], "on_the_method": {"known_error": "This sort of defect wasn't checked systematically, but donors' levels deeper than 0.1 eV were 0.4 eV from measured ones on average, and anion vacancies' 0.6 eV; formation energies were 0.5 eV off for Schottky and Frenkel pairs, nearly all in halides, and a like calculation of neutral oxygen vacancies was 0.8 eV off."}}, "run_times": {"this_property": ["Our DFT code, r²SCAN single point (20 atoms, 30 k-points): 9 s on 4 vCPUs (AMD EPYC).", "Our DFT code, HSE06 single point with band energies (20 atoms, 18 k-points, bands at 3 k-points): 2.8 min on 16 vCPUs (Intel Xeon).", "Our DFT code, r²SCAN single point with band energies (20 atoms, 64 k-points, bands at 4 k-points): 19 s on 16 vCPUs (Intel Xeon).", "Our DFT code, r²SCAN DFPT Γ-point phonons, permittivity and Born charges with their ground state (20 atoms, 30 k-points, further k-points of its own for the field's response): 65 s on 16 vCPUs (AMD EPYC).", "pydefect, finite-size charge corrections, 8 runs: 2 to 3 s each on 4 vCPUs, summing to 17 s.", "Its runs, timed or not, include those on the perfect crystal, and any on an element, but not those behind its hull of competing phases."]}}